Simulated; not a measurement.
{"property": "capture of carriers at a defect's level", "host": "monoclinic HfO₂", "formula": "HfO2", "space_group": "P2_1/c", "defect": "F on a site of O next to N on a site of O", "symbol": "F_O–N_O", "level": "(+1/0)", "lies_on": "site 1 of O's 2 kinds (4 Hf at a mean 2.20 Å in the crystal) and site 2 of O's 2 kinds (3 Hf at a mean 2.08 Å in the crystal)", "method": "Every value is calculated by DFT, and not measured, in our plane-wave PAW DFT code. Each is under its method's name: the screened hybrid HSE06; DD-r²SCAN, which is r²SCAN with a share of 1/ε∞ = 0.22 of unscreened exact exchange; the middle-range hybrid HISS; or plain r²SCAN, whose gap is too narrow. The cell has 144 sites, on r²SCAN's lattice, with one mean-value k-point and smooth cutoffs centred on 510 eV (HSE06 and HISS) and 570 eV (DD-r²SCAN and r²SCAN). Each charge's start came from a search of many sites, shapes and spins in r²SCAN and HSE06, on an earlier build. HSE06 relaxed those starts. To find two states that a downhill path joins, one charge's structure is then given the other charge and relaxed. Each method relaxed both states at those spins, and followed each along the line through the minima, with closed shells kept unpolarised. Lower electronic states were searched for at both minima's structures, and not at the other points. The points take a looser SCF tolerance than the default, which moved a test's energy by under 0.2 meV. Where the carrier leaves its orbital on the defect, the difference of the two curves is extended as a straight line. Levels have Kumagai and Oba's correction (Phys. Rev. B 89, 195205), and count from that method's own band edges. The ions beyond the cell are added, as a second vibration that a point charge displaces, to the relaxation energies, Huang–Rhys factors, light, barriers and cross-sections. Cross-sections follow Alkauskas, Yan and Van de Walle (Phys. Rev. B 90, 075202), on each method's anharmonic curves. All take HSE06's electron–phonon coupling with the bands within 26 meV of the edge, uncorrected for the cell's charge, and a point charge's Sommerfeld factor at HSE06's harmonic mean mass. That analysis is by our own code. There is no spin–orbit coupling, dispersion term, vibrational entropy or narrowing of the gap by vibrations.", "lab_check": {"result": "This kind missed most of the marks that were set before it was compared with measurements. Only its levels passed. The figures are HSE06's, mostly for Si, Ge and GaN, and no gate oxide or silicon nitride was checked.", "levels": "Passed in HSE06 and DD-r²SCAN, and missed in the other two. 55 of 57 were found, and missed by 0.13 eV on average (10% of the gap), and by up to 0.67. DD-r²SCAN's missed by 0.13, HISS's by 0.18 and r²SCAN's by 0.28. Differences within a host missed by 0.14 eV, which is 90% of their mean size, though those over 0.2 eV had the right sign in 93% of pairs. The only three in oxides (Ga₂O₃ and ZnO) were all about 0.4 eV too shallow (34 to 71% of their depth). HSE06's gaps of GaN and AlN are 8% too narrow, and the other hybrids' 5 to 16% too wide. Oxides' gaps may be further off.", "relaxation_energies": "Missed. 20 were too large by 0.17 eV on average (53% of the measured mean), as an offset and not a factor, and the other hybrids' were larger still. In GaN about 0.07 eV of that comes from how the measured ones are defined. Changes within a host were good to 28%, and those over 0.1 eV had the right sign in 96% of pairs. Ten phonon energies were 37% too low, largely as they leave out the ions beyond the cell.", "light": "Missed. All 16 energies were too low, by 0.45 eV on average (17%; DD-r²SCAN's missed by 12% and HISS's by 11%) and by up to 1.3 in ZnO, though changes over 0.2 eV within a host all had the right sign. Ten widths in GaN were within 11% on average, but their order was unreliable.", "cross_sections": "Missed badly. 30 of 44 got a value. The 16 that release under three times their relaxation energy were off by a median factor of 10, and by up to 10⁵. The other 14 were off by a median factor of about 6,000, and by up to 10¹⁰ or more, nearly all too low, as were all 7 at attractive centres.", "barriers": "Missed. The cross-sections' own had a value for only 11, which missed by 0.02 eV on average, or as much as their size. Of the 16 classical barriers on the curves, 8 were under 0.1 eV, and the rest were 0.12 to 2.3 eV. So a high barrier or a small cross-section here doesn't show that the real capture is slow."}, "known_error": "A random sample, of 69 levels of 25 defects, was repeated in HSE06 in a cell about twice as large, at one k-point. In gaps over 2 eV the levels moved by 0.3% of the gap on average, the relaxation energies by 1.5% of their mean and the barriers by 5% of theirs. In narrower gaps those were 1.3%, 7% and 27%, the last mostly in a few cases. Cross-sections typically moved under twofold, but at worst by over 10⁵ (in Ge). By the later, fuller set of those repeats, about one in nine distances between the minima, and one in seven Huang–Rhys factors, moved by 10% or more. Searching 26 crossings in all coordinates changed their barriers by about 20% of their mean, and lowered 5 by over 0.1 eV. In a small cell, VASP's HSE06 repeated 172 sums of the two relaxation energies to 0.3% of their mean in the wider gaps, and to 0.5% in the narrower. In one more it ended in another electronic state, and was 55% higher. A barrier that rests on an extended curve is rough. Searching 61 defects again, with three times the random moves, found a lower state at 7 of their 183 stable charges (4%).", "definitions": "Q is the mass-weighted distance along the straight line from the higher charge's minimum (x = 0) to the lower's (x = 1). A charge's relaxation energy is its energy at the other's structure above its own minimum. Its phonon energy is from the cell's curvature along Q about that minimum, and its Huang–Rhys factor counts the phonons in its relaxation. A barrier on the curves is the least classical energy at which the two states meet, with the carrier at its band's edge. Tunnelling or a crossing off the line can make a real activation energy far lower, and a repulsive centre's field adds to it. Marcus's is (released − λ)²/4λ, for the mean relaxation energy λ, where the two are within twofold. A capture is inverted if it releases more than the final charge's relaxation energy. Light's energies are vertical ones, between the level and that band's edge. They're given where they lie in the gap and both charges keep the carrier on the defect, and don't show that it glows. A width is at half height, for a Gaussian. It takes one vibration along the line for all those in the cell, and so is narrower than they would give wherever soft and stiff ones both take part. A cross-section is for direct capture by many phonons alone, into one final structure, and is the coefficient over √(3kT/m), with the density-of-states mass. It leaves out capture through excited or hydrogen-like states, other vibrations, Auger capture and light, so a real one can be far larger. The carrier is taken to be in its band, though many oxides trap holes by themselves. A host's atom between the sites, with an empty site beside it, has sometimes just swung aside by about 1 Å, with its bonds whole. A small v is a vacancy.", "notes_with_values_in_HSE06_unless_they_name_another_method": ["In this host HSE06 traps a hole with no defect, about 0.11 eV from its band's edge. So a defect binds one only by as much as its level is deeper than that.", "Some of these results are doubtful; see the notes after them."], "band_gap_eV": {"HSE06": 5.72, "DD-r²SCAN": 6.58, "HISS": 6.58, "r²SCAN": 4.59}, "level_above_valence_band_eV": {"HSE06": 1.01, "DD-r²SCAN": 1.51, "HISS": 1.6, "r²SCAN": 0.36}, "distance_between_the_minima_u½Å": {"HSE06": 3.21, "DD-r²SCAN": 3.24, "HISS": 3.21, "r²SCAN": 3.02}, "longest_move_of_an_atom_Å": {"HSE06": 0.13, "DD-r²SCAN": 0.13, "HISS": 0.15, "r²SCAN": 0.12}, "part_of_each_relaxation_energy_from_ions_beyond_the_cell_eV": 0.28, "states": [{"charge": 1, "net_spin_μB": 1, "structure_in_HSE06": "One F lies on a 3-fold site of O, with 3 Hf at 2.13 to 2.31 Å, 3 O at 2.54 to 2.74 Å and 1 N at 2.56 Å. Those two atoms are 2.56 Å apart.", "relaxation_is_a_rough_one_from_an_extended_curve_in": "r²SCAN", "relaxation_energy_eV": {"HSE06": 1.08, "DD-r²SCAN": 1.16, "HISS": 1.24, "r²SCAN": 0.94}, "phonon_energy_meV": {"HSE06": 26, "DD-r²SCAN": 27, "HISS": 27, "r²SCAN": 25}, "Huang_Rhys_factor": {"HSE06": 34.0, "DD-r²SCAN": 36.0, "HISS": 38.0, "r²SCAN": 30.0}}, {"charge": 0, "net_spin_μB": 0, "structure_in_HSE06": "One F lies on a 3-fold site of O, with 3 Hf at 2.11 to 2.31 Å, 1 N at 2.53 Å and 3 O at 2.53 to 2.71 Å. One N lies on a 4-fold site of O, with 4 Hf at 2.11 to 2.18 Å, 1 F at 2.53 Å and 3 O at 2.62 to 2.72 Å. Those two atoms are 2.53 Å apart.", "relaxation_energy_eV": {"HSE06": 1.24, "DD-r²SCAN": 1.29, "HISS": 1.37, "r²SCAN": 1.11}, "phonon_energy_meV": {"HSE06": 29, "DD-r²SCAN": 29, "HISS": 31, "r²SCAN": 28}, "Huang_Rhys_factor": {"HSE06": 37.0, "DD-r²SCAN": 38.0, "HISS": 38.0, "r²SCAN": 33.0}}], "electron_capture": {"reaction": "F_O–N_O(+1) + e⁻ → F_O–N_O(0)", "centre": "attractive", "energy_released_eV": {"HSE06": 4.71, "DD-r²SCAN": 5.07, "HISS": 4.98, "r²SCAN": 4.23}, "barrier_on_the_curves_eV": {"DD-r²SCAN": "over 2.5"}, "Marcus's_barrier_eV": {"HSE06": "over 2.5", "DD-r²SCAN": "over 2.5", "HISS": "over 2.5", "r²SCAN": 2.5}, "emitted_light_eV": {"HSE06": 3.47, "DD-r²SCAN": 3.78, "HISS": 3.6, "r²SCAN": 3.12}, "its_width_at_0_K_eV": {"HSE06": 0.53, "DD-r²SCAN": 0.54, "HISS": 0.55, "r²SCAN": 0.52}, "absorbed_light_that_frees_the_carrier_eV": {"DD-r²SCAN": 6.23, "HISS": 6.22}, "doubts_on_the_cross_section": "In HSE06 the capture releases over three times its relaxation energy, where one vibration gives far too little, and other routes usually take over. An attractive centre often captures much faster through its hydrogen-like states.", "direct_multiphonon_cross_section_at_300_K_cm²": {"HSE06": "under 1e-24", "DD-r²SCAN": "under 1e-24", "HISS": "under 1e-24", "r²SCAN": "under 1e-24"}, "in_HSE06": {"coupling_eV_per_u½Å": 0.0072, "coupling_taken_at": "F_O–N_O(0)", "Sommerfeld_factor_at_300_K": 10.0}}, "hole_capture": {"reaction": "F_O–N_O(0) + h⁺ → F_O–N_O(+1)", "centre": "neutral", "energy_released_eV": {"HSE06": 1.01, "DD-r²SCAN": 1.51, "HISS": 1.6, "r²SCAN": 0.36}, "barrier_rests_on_an_extended_curve_in": "DD-r²SCAN and r²SCAN", "barrier_on_the_curves_eV": {"HSE06": 0.0, "DD-r²SCAN": 0.03, "HISS": 0.03}, "Marcus's_barrier_eV": {"HSE06": 0.0, "DD-r²SCAN": 0.02, "HISS": 0.02, "r²SCAN": 0.11}, "emitted_light_eV": {"DD-r²SCAN": 0.35, "HISS": 0.36}, "absorbed_light_that_frees_the_carrier_eV": {"HSE06": 2.25, "DD-r²SCAN": 2.8, "HISS": 2.97, "r²SCAN": 1.47}, "doubts_on_the_cross_section": "The coupling along the line is very weak, as it is where symmetry forbids it, so other vibrations, or a band just past the edge, may carry the capture.", "direct_multiphonon_cross_section_at_300_K_cm²": {"HSE06": 1.9e-16, "DD-r²SCAN": 9.1e-17, "HISS": 9e-17, "r²SCAN": 4.5e-18}, "its_range_among_the_hybrids_in_decades": 0.3, "in_HSE06": {"coupling_eV_per_u½Å": 0.0022, "coupling_taken_at": "F_O–N_O(+1)", "Sommerfeld_factor_at_300_K": 1.0, "coefficient_at_300_K_cm³_per_s": 1.3e-09, "cross_section_cm²": {"150 K": 3.2e-16, "450 K": 1.4e-16}, "its_activation_energy_near_300_K_eV": -0.02}}, "agreement_between_methods": {"the_level_lies": {"in the gap's lower half": "HSE06, DD-r²SCAN, HISS and r²SCAN"}, "the_lower_barrier_on_the_curves_is": {"the hole's": "HSE06, DD-r²SCAN, HISS and r²SCAN"}, "the_electron's_capture_is": {"inverted": "HSE06, DD-r²SCAN, HISS and r²SCAN"}, "the_hole's_capture_is": {"not inverted": "HSE06 and r²SCAN", "inverted": "DD-r²SCAN and HISS"}, "range_of_λ_among_the_hybrids_as_percent_of_its_mean": 12}, "atoms_in_HSE06": {"orbital_that_takes_the_carrier": "By Löwdin's projections at x = 0.5 and one k-point, which can make like atoms differ, it has 57% on N1 (mostly p) and 8% on O1 (mostly p), and 2% on the half of the atoms that is furthest from the defect.", "bonds_and_near_distances_that_change_most_Å_from_+1_to_0": ["Hf5–N1 2.335 → 2.184", "Hf3–N1 2.267 → 2.160", "Hf5–O9 2.026 → 2.118", "Hf4–N1 2.198 → 2.106", "Hf6–O1 2.279 → 2.196", "Hf2–O8 2.123 → 2.198"], "columns": "atom | place at x = 0, in Å from the defect's middle | move to x = 1, in Å | moments at x = 0 and 1, in μB | Bader charges likewise", "nearest_atoms": ["F1 | 1.16 0.24 0.48 | 0.03 -0.01 0.00 | 0.00 0.00 | -0.82 -0.82", "N1 | -1.16 -0.24 -0.48 | 0.03 0.05 0.05 | 0.63 0.00 | -1.37 -1.80", "Hf1 | 2.92 1.42 0.73 | 0.00 0.01 -0.01 | 0.00 0.00 | 2.78 2.77", "Hf2 | -1.92 -1.67 -1.94 | 0.05 0.04 0.10 | 0.02 0.00 | 2.74 2.73", "Hf3 | -0.17 -1.31 1.26 | -0.04 0.00 -0.09 | 0.04 0.00 | 2.76 2.74", "Hf4 | 0.33 0.96 -1.56 | -0.06 -0.01 0.04 | 0.03 0.00 | 2.74 2.72", "Hf5 | -2.35 1.34 0.76 | 0.07 -0.05 -0.07 | 0.04 0.00 | 2.75 2.74", "O1 | -0.78 -2.66 -0.26 | 0.01 -0.13 0.03 | 0.10 0.00 | -1.36 -1.40", "O2 | 2.05 2.00 -1.13 | -0.01 0.01 0.01 | 0.00 0.00 | -1.36 -1.37", "O3 | -0.80 -0.10 -3.14 | -0.01 0.00 0.02 | 0.00 0.00 | -1.40 -1.40", "O4 | -0.74 2.41 -0.26 | 0.01 0.10 -0.02 | 0.04 0.00 | -1.40 -1.41", "O5 | 0.65 -0.54 3.03 | -0.01 0.01 -0.04 | 0.00 0.00 | -1.36 -1.36", "O6 | -1.69 -0.11 2.19 | -0.02 -0.02 0.01 | 0.00 0.00 | -1.41 -1.41", "O7 | 1.60 -2.29 1.43 | 0.00 0.00 -0.03 | 0.00 0.00 | -1.36 -1.36", "O8 | -2.65 -2.32 -3.83 | 0.01 0.01 0.04 | 0.00 0.00 | -1.36 -1.36", "O9 | -3.50 2.86 1.44 | 0.01 0.00 -0.01 | 0.01 0.00 | -1.35 -1.37", "Hf6 | 0.33 -4.24 -1.46 | -0.01 -0.01 0.01 | 0.00 0.00 | 2.77 2.77"]}, "curves_in_HSE06": {"columns": "x | Q in u½Å | the cell's energy in eV above its own minimum, of F_O–N_O(+1) | of F_O–N_O(0). Brackets mark a point that the curve leaves out, as one charge's electrons are changing their state there or before it, and a dash one that wasn't obtained.", "points": ["-1.77 | -5.68 | 2.600 | 6.737", "-1.30 | -4.16 | 1.400 | 4.751", "-0.85 | -2.73 | 0.600 | 3.148", "-0.41 | -1.33 | 0.141 | 1.876", "0.00 | 0.00 | 0.000 | 0.960", "0.25 | 0.80 | 0.052 | 0.547", "0.50 | 1.61 | 0.205 | 0.247", "0.75 | 2.41 | 0.457 | 0.062", "1.00 | 3.21 | 0.794 | 0.000", "1.38 | 4.42 | (1.176) | 0.146", "1.76 | 5.65 | – | 0.609", "2.14 | 6.88 | – | 1.410", "2.53 | 8.14 | – | 2.611"]}, "host_crystal": {"primitive_cell_Å": ["5.1136 0.0000 -0.0068", "0.0000 5.1816 0.0000", "-0.8647 0.0000 5.2237"], "supercell_matrix": [[-1, 2, -1], [1, 2, 1], [2, -1, -1]], "nearest_image_Å": 12.4, "means_over_directions_in_r²SCAN": {"optical_permittivity": 4.55, "static_permittivity": 17.6, "mean_longitudinal_optical_phonon_meV": 83}, "masses_of_one_band_and_valley_in_HSE06": {"electron": {"density_of_states": 1.6, "harmonic_mean": 1.3}, "hole": {"density_of_states": 3.1, "harmonic_mean": 2.7}}}, "notes_on_the_results": {"notes_with_values_in_HSE06_unless_they_name_another_method": ["This F_O–N_O(+1) lies 0.23 eV above the lowest that was found at that charge, which lies on site 2 of O's 2 kinds (3 Hf at a mean 2.08 Å in the crystal) and site 2 of O's 2 kinds (3 Hf at a mean 2.08 Å in the crystal). The level between the two charges' lowest states, which needs a change of site, is at 1.24 eV from the valence band's edge.", "F_O–N_O(+1) is never the lowest charge (a negative U), by at least 0.26 eV: +3 and 0 are equal at 1.50 eV from the valence band's edge, though their lowest states and its own aren't all on one kind of site."]}, "run_times": ["HSE06 relaxation and search for lower electronic states in our DFT code, 4 runs (144 atoms): 32 to 52 s each on one H100.", "HSE06 in our DFT code: both charges' relaxations, the points of both curves, and the searches for lower electronic states (144 atoms): 266 s on one H100.", "HSE06 relaxation of the perfect supercell, and band edges in the primitive cell, in our DFT code (144 atoms): 19 s on one H200.", "HSE06 electron–phonon couplings with the band edges in our DFT code (144 atoms): 199 s on one H100.", "DD-r²SCAN in our DFT code: both charges' relaxations, the points of both curves, and the searches for lower electronic states (144 atoms): 361 s on one H100.", "DD-r²SCAN relaxation of the perfect supercell, and band edges in the primitive cell, in our DFT code (144 atoms): 26 s on one H200.", "HISS in our DFT code: both charges' relaxations, the points of both curves, and the searches for lower electronic states (144 atoms): 355 s on one H100.", "HISS relaxation of the perfect supercell, and band edges in the primitive cell, in our DFT code (144 atoms): 49 s on one H200.", "r²SCAN in our DFT code: both charges' relaxations, the points of both curves, and the searches for lower electronic states (144 atoms): 1,451 s on 32 vCPUs (AMD EPYC 9755).", "r²SCAN relaxation of the perfect supercell, and band edges in the primitive cell, in our DFT code (144 atoms): 21 s on 32 vCPUs (AMD EPYC)."]}